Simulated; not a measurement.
{"formula": "Li3RhH4", "space_group": "Cmcm", "property": "Seebeck coefficient against doping and temperature", "of": {"carriers": "electrons"}, "method": {"name": "Boltzmann equation at a constant relaxation time, on r²SCAN's bands with spin–orbit coupling", "program": "The DFT code and BoltzTraP2 26.3.1", "known_error": "In our tests on 18 doped crystals with gaps under 1 eV in r²SCAN, it missed 76 measured coefficients by 24 μV/K in the median, and nine in ten by under 100. Our checks add no k-points between the lines that a note describes, so a value can occasionally be off by several times what they show, above all where many bands cross near an edge, as in a supercell."}, "notes": ["The undoped values hang on the gap, and the coefficient above all on the assumption that electrons and holes have the same relaxation time. At 300 K they hold only for a perfect crystal, since a real one's defects can outnumber so few carriers.", "Each mass is that of one parabolic band with as many electrons and the same conductivity or Seebeck coefficient. Those are of the electrons alone, and count the undoped crystal's own among them.", "While one sign of carrier conducts, the coefficient depends on how the relaxation time changes with energy, and not on its length. The second set of values has scattering in proportion to the density of states, which in doped crystals missed measurements by more, nearly always falling short, and sometimes had the wrong sign.", "Doping only moves the Fermi level in the static crystal's bands, which is crude at 10²¹ per cm³. Phonon drag and polarons are left out, and whether the crystal can be so doped or so heated isn't calculated."], "caution": "Some of these results are doubtful; see the notes after them.", "structure": {"cell": {"a": 3.743, "b": 8.901, "c": 8.793}, "sites": [["Li", "4c", 0, 0.0099, 0.25], ["Li", "8f", 0, 0.3373, 0.0699], ["Rh", "4c", 0, 0.7015, 0.25], ["H", "8f", 0, 0.1691, 0.6132], ["H", "8f", 0, 0.4362, 0.6232]], "relaxed_in": "r²SCAN", "starting_structure": "a calculated one from the Materials Project"}, "values": {"net_doping_per_cm3": [1e+18, 1e+19, 1e+20, 1e+21], "seebeck_coefficient_microvolt_per_K": {"300 K": [-454, -262, -109, -44], "600 K": [-252, -364, -198, -80], "900 K": [-58, -180, -251, -109]}, "seebeck_coefficient_with_scattering_by_density_of_states_microvolt_per_K": {"300 K": [-393, -202, -52, -16], "600 K": [-397, -289, -114, -38], "900 K": [-228, -251, -167, -61]}, "seebeck_coefficient_by_axis_microvolt_per_K": {"a": {"300 K": [-455, -263, -110, -45], "600 K": [-223, -365, -201, -81], "900 K": [-30, -159, -253, -110]}, "b": {"300 K": [-451, -258, -102, -27], "600 K": [-480, -358, -180, -56], "900 K": [-354, -350, -233, -89]}, "c": {"300 K": [-445, -252, -96, -57], "600 K": [-443, -360, -189, -91], "900 K": [-322, -344, -258, -122]}}, "conductivity_over_relaxation_time_1e18_per_ohm_m_s": {"300 K": [0.11, 1.1, 10, 74], "600 K": [0.23, 1.0, 9.4, 71], "900 K": [1.7, 2.0, 8.6, 68]}, "conductivity_over_relaxation_time_by_axis_1e18_per_ohm_m_s": {"a": {"300 K": [0.29, 2.9, 26, 200], "600 K": [0.6, 2.6, 24, 190], "900 K": [4.7, 5.3, 22, 180]}, "b": {"300 K": [0.035, 0.34, 3.0, 16], "600 K": [0.052, 0.28, 2.5, 14], "900 K": [0.29, 0.4, 2.1, 13]}, "c": {"300 K": [0.02, 0.2, 1.6, 11], "600 K": [0.03, 0.16, 1.4, 11], "900 K": [0.18, 0.25, 1.3, 10]}}, "undoped_seebeck_coefficient_microvolt_per_K": {"300 K": -204, "600 K": -74, "900 K": -42}, "undoped_seebeck_coefficient_with_scattering_by_density_of_states_microvolt_per_K": {"300 K": -826, "600 K": -383, "900 K": -223}, "undoped_seebeck_coefficient_by_axis_microvolt_per_K": {"a": {"300 K": -127, "600 K": -33, "900 K": -13}, "b": {"300 K": -891, "600 K": -483, "900 K": -353}, "c": {"300 K": -748, "600 K": -402, "900 K": -317}}, "undoped_conductivity_over_relaxation_time_1e18_per_ohm_m_s": {"300 K": 0.00049, "600 K": 0.19, "900 K": 1.7}, "undoped_conductivity_over_relaxation_time_by_axis_1e18_per_ohm_m_s": {"a": {"300 K": 0.0013, "600 K": 0.52, "900 K": 4.6}, "b": {"300 K": 0.0001, "600 K": 0.035, "900 K": 0.28}, "c": {"300 K": 6.2e-05, "600 K": 0.021, "900 K": 0.17}}, "undoped_carriers_of_each_sign_per_cm3": {"300 K": 2800000000000000.0, "600 K": 1.2e+18, "900 K": 1.2e+19}, "fermi_level_above_the_conduction_band_bottom_eV": {"300 K": [-0.07, -0.01, 0.09, 0.3], "600 K": [-0.17, -0.08, 0.06, 0.29], "900 K": [-0.18, -0.15, 0.0, 0.27]}, "conductivity_mass_in_electron_masses": {"300 K": [0.25, 0.25, 0.27, 0.38], "600 K": [0.28, 0.28, 0.3, 0.4], "900 K": [0.32, 0.32, 0.34, 0.41]}, "seebeck_mass_in_electron_masses": {"300 K": [0.74, 0.75, 0.86, 1.5], "600 K": [0.91, 0.92, 1.0, 1.4], "900 K": [1.1, 1.1, 1.1, 1.3]}, "highest_power_factor_over_relaxation_time_1e10_W_per_m_K2_s": {"300 K": 16, "600 K": 50, "900 K": 85}, "doping_at_that_power_factor_per_cm3": {"300 K": 7e+20, "600 K": 6e+20, "900 K": 6e+20}, "seebeck_coefficient_at_that_power_factor_microvolt_per_K": {"300 K": -54, "600 K": -106, "900 K": -136}, "with_a_coefficient_of_at_least_100_microvolt_per_K": {"highest_power_factor_over_relaxation_time_1e10_W_per_m_K2_s": {"300 K": 12}, "doping_at_that_power_factor_per_cm3": {"300 K": 1e+20}, "seebeck_coefficient_at_that_power_factor_microvolt_per_K": {"300 K": -100}}, "gap_of_these_bands_eV": 0.52}, "ground_state": {"method": "r²SCAN", "program": "dft", "energy_above_hull_meV_per_atom": 0, "magnetic_order": "none"}, "notes_on_the_results": {"notes": ["The undoped crystal's own electrons and holes change the coefficient by 10 μV/K or more up to 10¹⁹ per cm³ at 600 K and up to 10¹⁹ at 900 K, and the second set's often at heavier doping and lower temperature too. Those values hang on the gap, and on giving electrons and holes the same relaxation time. r²SCAN usually makes a gap too narrow. HSE06 gives these bands a gap of 1.00 eV.", "The bands have a gap of 0.52 eV, against a gap of 0.54 eV without spin–orbit coupling.", "Within 0.3 eV of their bottom, the conduction bands have minima at a point near k = (0.56, 0, 0) (2 valleys) and at a point near k = (0.53, 0.01, 0.5) (2 valleys, 0.21 eV higher). Here k is in the reciprocal axes of the conventional cell. Valleys with a barrier of under 15 meV between them count as one. Where two bands cross, the interpolation can make the crossing look like a valley.", "The sums count the calculated bands' states within 1.2 eV of the band edges, with BoltzTraP2's limit on the Fermi function's argument (fd._FD_XMAX) set to 60. For the second set, our script finds the mean squared velocity at each energy in bins of 0.005 meV, on up to eight randomly shifted k-meshes.", "BoltzTraP2 interpolated the bands from 1,133 k-points that symmetry leaves distinct, and misses further points near the edges by about 2 meV. The crystal's lattice planes lie up to 8.8 Å apart, so each k-point near a band edge was put on a line of 16 across the zone, at right angles to those planes. As a check, the sums were repeated with lines of half as many, and with a Fourier series that is smoother from one line to the next, each time with other random shifts. That changes the given tables of Seebeck coefficients and conductivities by 1% or less, with a coefficient's size taken as at least 86 μV/K and at most 500.", "The values without an axis are for grains of all orientations side by side. It can conduct under 5% as well along c as it does at best, so the coefficient there is of little use, and a few carriers of the other sign can set it.", "The highest power factor is sought among the dopings of 10¹⁷ to 10²¹ per cm³ that give the coefficient the carriers' own sign, and leave the Fermi level within 0.5 eV of the gap. At 300 K its coefficient is under 100 μV/K in size, so the carriers' own conduction of heat would leave a poor thermoelectric.", "The remaining notes are on the crystal's structure and ground state.", "At its size, the gap in r²SCAN is typically 20 to 40% too narrow, by our tests, and can be under half the real one."]}, "run_times": {"this_property": ["r²SCAN+SOC single point with band energies, 4 runs (16 atoms, 144 k-points): from 11 s (bands at 65 k-points) to 17 s (bands at 253 k-points) on 16 vCPUs (AMD EPYC), summing to 55 s.", "r²SCAN+SOC single point with band energies, 2 runs (16 atoms, 144 k-points): 18 s (bands at 240 k-points) and 20 s (bands at 239 k-points) on 16 vCPUs (Intel Xeon).", "BoltzTraP2, band interpolation and Boltzmann transport, 3 runs (16 atoms, 5 bands): from 38 s to 86 s (both of those: 1,133 irreducible k-points) on 4 vCPUs (AMD EPYC), summing to 3.3 min.", "BoltzTraP2, band interpolation and search for valleys (16 atoms, 5 bands, 660 irreducible k-points): 39 s on 4 vCPUs (AMD EPYC).", "Together these used 41 vCPU-minutes."]}}